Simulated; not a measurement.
{"formula": "Ca2ZrPt4Ga3", "space_group": "P-4m2", "property": "relaxed structure and formation energy", "method": {"name": "r²SCAN", "program": "our DFT code", "known_error": "On alloys and other crystals with few anions or none in our tests, it missed measured formation enthalpies by 0.05 eV per atom and volumes by 1.5% on average. Its competing phases and elements may have used any of our builds. Put on one zero, their energies agreed within 0.13 meV per atom in nine of ten, but about one magnetic run in fifty ended in another state."}, "notes": ["A learned potential took the relaxation's first steps, and DFT finished it. No distortion of lower symmetry was looked for, except any that an order of spins or orbitals brings, so the crystal may be unstable against one.", "The values with spin–orbit coupling rest on a further run, with no atom moved. All the others leave it out. In our tests on six compounds, our DFT code and VASP differed by 0.01 eV per atom on average in the coupling's effect on the formation energy.", "The hull is built from a list of measured and predicted phases of these elements, in the same method. Most of those were relaxed by a learned potential and then loosely by DFT, which in a few left the potential's cell as it was.", "In our tests the cohesive energies of 22 transition metals missed by 0.4 eV per atom on average, and a compound carries its elements' errors in proportion.", "The states at the Fermi level are averaged over about 0.1 eV.", "A label such as Pt1 counts that element's sites, in the structure's order.", "Our list of phases has no other structure of this formula, so none was compared."], "structure": {"cell": {"a": 4.153, "c": 11.232}, "sites": [["Ca", "2g", 0, 0.5, 0.2644], ["Zr", "1a", 0, 0, 0], ["Pt", "1c", 0.5, 0.5, 0.5], ["Pt", "1d", 0, 0, 0.5], ["Pt", "2g", 0, 0.5, 0.8495], ["Ga", "1b", 0.5, 0.5, 0], ["Ga", "2g", 0, 0.5, 0.6287]], "relaxed_in": "r²SCAN", "before_relaxation": {"source": "a calculated one from the Alexandria database", "space_group": "P-4m2", "cell": {"a": 4.168, "c": 11.42}, "sites": [["Ca", "2g", 0, 0.5, 0.262], ["Zr", "1a", 0, 0, 0], ["Pt", "1c", 0.5, 0.5, 0.5], ["Pt", "1d", 0, 0, 0.5], ["Pt", "2g", 0, 0.5, 0.8484], ["Ga", "1b", 0.5, 0.5, 0], ["Ga", "2g", 0, 0.5, 0.6296]]}}, "values": {"formation_energy_eV_per_atom": -0.974, "energy_above_hull_meV_per_atom": 57, "cohesive_energy_eV_per_atom": 5.08, "band_gap_eV": 0.0, "states_at_fermi_level_per_eV_per_atom": 0.51, "unenhanced_sommerfeld_coefficient_mJ_per_K2_per_mol_of_atoms": 1.2, "density_g_per_cm3": 9.95, "volume_Å3_per_atom": 19.38, "magnetic_order": "none", "formation_energy_with_spin_orbit_eV_per_atom": -0.957, "band_gap_with_spin_orbit_eV": 0.0, "states_at_fermi_level_with_spin_orbit_per_eV_per_atom": 0.5, "dimensions_of_bonding": 3, "is_polar": false, "nearest_neighbours_Å": {"Pt–Ga": 2.48, "Zr–Pt": 2.68, "Ca–Ga": 3.17}, "neighbours": {"Ca": "6 Ga (4 at 3.17 and 2 at 3.62 Å), 8 Pt (4 at 3.20 and 4 at 3.36 Å) and 2 Zr at 3.62 Å", "Zr": "4 Pt at 2.68 Å, 4 Ga at 2.94 Å and 4 Ca at 3.62 Å", "Pt1 and Pt2": "4 Ga at 2.53 Å, 4 Pt at 2.94 Å and 4 Ca at 3.36 Å [distorted cuboctahedron]", "Pt3": "3 Ga (1 at 2.48 and 2 at 2.68 Å), 2 Zr at 2.68 Å and 4 Ca at 3.20 Å", "Ga1": "4 Pt at 2.68 Å, 4 Zr at 2.94 Å and 4 Ca at 3.62 Å", "Ga2": "5 Pt (1 at 2.48 and 4 at 2.53 Å) and 4 Ca at 3.17 Å"}, "lowest_mixture_of_other_formulas": [{"formula": "Ca2Pt2Ga", "space_group": "C2/c", "share_of_atoms": 0.333, "formation_energy_eV_per_atom": -1.052, "structure_is_from": "the Materials Project"}, {"formula": "CaPt2Ga2", "space_group": "P4/nmm", "share_of_atoms": 0.333, "formation_energy_eV_per_atom": -0.955, "structure_is_from": "OQMD"}, {"formula": "ZrPtGa", "space_group": "P-62c", "share_of_atoms": 0.2, "formation_energy_eV_per_atom": -1.08, "structure_is_from": "the Materials Project"}, {"formula": "Pt2ZrGa", "space_group": "P6_3/mmc", "share_of_atoms": 0.133, "formation_energy_eV_per_atom": -1.089, "structure_is_from": "our own calculations"}], "energy_above_that_mixture_meV_per_atom": 57}, "notes_on_the_results": {"notes": ["The formation energy is relative to fcc Ca, ω-Zr (lower in r²SCAN than its usual form), fcc Pt and α-Ga.", "No lower state came from starting with parallel or opposed spins."]}, "run_times": {"relaxation_and_ground_state": ["The learned potential PET-MAD, first guess at the structure, which DFT may not use (10 atoms): 14 s on 4 vCPUs (AMD EPYC).", "Our DFT code, r²SCAN single point, 8 runs (10 atoms): from 16 s (50 k-points, spin-polarised) to 36 s (432 k-points) on 4 vCPUs, summing to 3.4 min.", "Our DFT code, r²SCAN single point, 3 runs (20 atoms, spin-polarised, light settings): from 20 s (100 k-points) to 29 s (128 k-points) on 16 vCPUs (AMD EPYC), summing to 70 s.", "Our DFT code, r²SCAN relaxation (10 atoms, 196 k-points, 6 steps): 41 s on 4 vCPUs (AMD EPYC).", "Our DFT code, r²SCAN single point with band energies (10 atoms, 256 k-points, bands at 121 k-points): 18 s on 16 vCPUs (AMD EPYC).", "Our DFT code, r²SCAN single point with density of states (10 atoms, 147 k-points, 1,176-point k-mesh for the density of states): 7 s on 16 vCPUs (AMD EPYC).", "Our DFT code, r²SCAN+SOC single point with density of states (10 atoms, 147 k-points, 1,176-point k-mesh for the density of states): 42 s on 16 vCPUs (AMD EPYC).", "Together these used 54 vCPU-minutes."]}}